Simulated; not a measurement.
{"formula": "K2CrF5", "space_group": "Pnma", "property": "orbital make-up of the electronic states", "method": {"name": "r²SCAN+U (U = 1 eV on Cr), with Löwdin's projections of the states", "program": "our DFT code", "known_error": "In our tests on eleven compounds of Cr to Ni, VASP's U, which acts on other orbitals than our DFT code's, gave the d states 1 to 9 points more of the valence edge, in one made the lowest empty state another band's, and moved the d states' centre up by up to 0.4 eV and the anion's p down by up to 0.6 in the five where those were compared, while another choice of orbitals often changes a share by 10 to 60% of itself."}, "notes": ["Our DFT code projects the states on free atoms' orbitals, made orthogonal by Löwdin's method, and our own script averages over energy, so counts and shares are approximate.", "A shell's centre is the mean energy of the middle 80% of its filled states, over all its element's atoms, and its marks are the means around their 10% and 90% points. Its count includes its share of the bonds, so a formally empty shell has one too.", "What a shell has below the lowest energy that is counted, as in the 2s bands of N, O and F, is left out, so its count can be short.", "Energies are from the valence-band top, and states are counted down to −12 eV, or −17 for K 3p. A shell may have gaps between its marks, so its centre is a mean and needn't be a level. Weight in a distant band can pull a mark far out, and the centre too.", "The U lowers the filled states of the shell that it acts on and raises the empty ones, so these figures depend on its size.", "The shares of the highest filled and the lowest empty state are means over any states that are degenerate with them. Those within 0.3 eV can differ, since a flatter band nearby can outweigh that state.", "The rest of the states lies in shells that aren't named, such as most elements' outer s, or in no orbital, as between the atoms. Most metals' empty p shells aren't projected on, so their neighbours' counts and shares take in part of that weight.", "The remaining notes are on the crystal's structure and ground state.", "In our tests on five chlorides and bromides, the gap in r²SCAN with a U was up to 1.5 eV too narrow. We have tested no fluoride, whose gap may be several eV too narrow.", "r²SCAN+U can choose the wrong magnetic order, or give one to a crystal that really has none."], "structure": {"cell": {"a": 7.3, "b": 5.599, "c": 11.509}, "sites": [["K", "4c", 0.0128, 0.25, 0.2241], ["K", "4c", 0.3499, 0.25, 0.9167], ["Cr", "4c", 0.3339, 0.25, 0.5615], ["F", "4a", 0, 0, 0], ["F", "4c", 0.2132, 0.25, 0.4132], ["F", "4c", 0.4743, 0.25, 0.6983], ["F", "8d", 0.1808, 0.0065, 0.6159]], "relaxed_in": "r²SCAN+U (U = 1 eV on Cr)", "starting_structure": "a guess, made by putting other elements into another crystal's structure, and relaxing or resizing it with learned potentials"}, "values": {"filled_shells": {"K 3p": {"electrons_per_atom": 6.0, "centre_eV": -11.38, "lower_mark_eV": -11.5, "upper_mark_eV": -11.3}, "Cr 3d": {"electrons_per_atom": 3.9, "centre_eV": -1.99, "lower_mark_eV": -5.0, "upper_mark_eV": 0.0}, "F 2p": {"electrons_per_atom": 5.7, "centre_eV": -3.37, "lower_mark_eV": -5.0, "upper_mark_eV": -2.2}}, "shares_within_0.3_eV_of_the_valence_band_top_percent": {"Cr 3d": 68, "F 2p": 29, "the rest": 4}, "shares_within_0.3_eV_of_the_conduction_band_bottom_percent": {"Cr 3d": 76, "F 2p": 16, "the rest": 8}, "shares_of_the_highest_filled_state_percent": {"Cr 3d": 67, "F 2p": 29, "the rest": 3}, "shares_of_the_lowest_empty_state_percent": {"Cr 3d": 76, "F 2p": 16, "the rest": 8}}, "ground_state": {"method": "r²SCAN+U", "program": "our DFT code", "energy_above_hull_meV_per_atom": 0, "magnetic_order": "antiferromagnetic"}, "notes_on_the_results": {"notes": ["The highest energy at which K 3p holds most of the states is −11.22 eV, and the next band begins 5.15 eV above that."]}, "run_times": {"this_property": ["Our DFT code, r²SCAN+U single point with density of states (32 atoms, 60 k-points, 400-point k-mesh for the density of states, spin-polarised): 8.4 min on 16 vCPUs (Intel Xeon)."]}}